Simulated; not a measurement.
{"formula": "Hg3ZnS4", "space_group": "P-43m", "property": "point defect", "of": {"defect": "Hg on Zn's site"}, "method": {"name": "r²SCAN+rVV10 supercell at one k-point, searched from several starting structures in PBEsol, corrected for its size, and set against HSE06's band edges", "program": "VASP 6.6.1, with our DFT code for the band edges and the permittivity, and pydefect 0.10.1 for the correction", "known_error": "This sort of defect wasn't checked systematically, but donors' levels deeper than 0.1 eV were 0.4 eV from measured ones on average, and anion vacancies' 0.6 eV; formation energies were 0.5 eV off for Schottky and Frenkel pairs, nearly all in halides, and a like calculation of neutral oxygen vacancies was 0.8 eV off."}, "notes": ["Charges from +2 to −2 were calculated, in a supercell of 48 atoms whose images lie 10.0 Å apart. There, at one mean-value k-point, away from Γ, VASP relaxed 16 defect structures with PBEsol, and then, with r²SCAN+rVV10, the best at each charge that the defect held. A relaxation stops, often at its first step in the second functional, once it is predicted to gain under 4 meV more in the first or 8 meV in the second, and that gain is counted. One that runs out of steps may have up to 50 meV left. The size correction (after Kumagai and Oba) uses a static permittivity of 18.5, from our DFT code's perturbation theory with r²SCAN. That functional gives this crystal a direct gap of only 0.44 eV, so the permittivity is a rough one, from a coarse k-mesh that avoids the points of high symmetry.", "An electron that might trap itself beside it wasn't sought. Only the nearest neighbours are listed, so longer bonds may be left out."], "caution": "Some of these results are doubtful; see the notes after them.", "structure": {"cell": {"a": 5.757}, "sites": [["Hg", "3c", 0, 0.5, 0.5], ["Zn", "1a", 0, 0, 0], ["S", "4e", 0.2343, 0.2343, 0.2343]], "relaxed_in": "r²SCAN+rVV10", "starting_structure": "a calculated one from the Alexandria database"}, "values": {"host_band_gap_eV": 1.04, "stable_charges": [0], "transition_levels": [], "formation_energy_with_fermi_level_at_valence_band_top_eV": {"+2": 0.18, "0": 0.08}, "formation_energy_with_fermi_level_in_mid_gap_eV": 0.08, "growth_for_these_energies": {"favours_the_defect": "most", "chemical_potentials_from_elements_at_0_K_eV": {"Hg": 0.0, "Zn": -1.46}, "in_equilibrium_with": ["the phases into which the crystal would decompose, in its place", "solid HgS from the Materials Project", "solid ZnS from the Materials Project"]}}, "ground_state": {"method": "r²SCAN+rVV10", "program": "our DFT code", "energy_above_hull_meV_per_atom": 42, "magnetic_order": "none"}, "notes_on_the_results": {"notes": ["Aligned by the mean electrostatic potential, HSE06's valence-band top lies 0.35 eV below r²SCAN+rVV10's, and its conduction-band bottom 0.30 eV above r²SCAN+rVV10's, whose gap is 0.40 eV with the supercell's settings. These values leave out spin–orbit coupling, which narrows the ground state's gap by 0.04 eV. Unless it is said below, a deep level stays put while those edges move, so its depth changes by that edge's shift.", "The defect is neutral at every Fermi level, with no level in the gap. No positive state was found to be stable in the gap (though the crossing (+2/0) lies only 0.05 eV inside the valence band).", "At a charge of 0, it has 4 S at 2.53 Å, where Zn had 4 S at 2.34 Å.", "At a charge of +2 it or the atoms near it can rearrange, but the best such structure that was found misses being stable by 0.10 eV where it comes nearest: it has 3 S at 2.38 to 2.86 Å, where Zn had 4 S at 2.34 Å (of which 1 S is now 2.94 Å away), and lies 1.2 Å off the site, and 2 S atoms have moved 0.8 to 0.9 Å off their sites, and two S have formed a bond of 2.10 Å.", "These energies put the crystal 42 meV per atom above its competing phases of other formulas, so it is taken as level with them, which narrows the chemical potentials' range or fixes them.", "With the Fermi level at the valence-band top, the formation energy is 2.73 eV at a charge of −1 and 5.52 eV at −2. By these runs those charges are never stable, and in a larger cell the defect may not keep them.", "The remaining notes are on the crystal's structure and ground state.", "In r²SCAN+rVV10, a gap as narrow as this crystal's is often half the real one, or less."]}, "run_times": {"this_property": ["Our DFT code, r²SCAN single point, 2 runs (8 atoms): 4 s (54 k-points) and 6 s (256 k-points) on 4 vCPUs (AMD EPYC).", "Our DFT code, r²SCAN single point with band energies, 3 runs (8 atoms): from 5 s (128 k-points, bands at 2 k-points) to 12 s (128 k-points, bands at 48 k-points) on 4 vCPUs (AMD EPYC), summing to 25 s.", "Our DFT code, HSE06 single point with band energies (8 atoms, 5×5×5 k-mesh, bands at 2 k-points): 45 s on 16 vCPUs (AMD EPYC).", "Our DFT code, r²SCAN DFPT permittivity and Born charges with their ground state (8 atoms, 54 k-points): 1.7 min on 4 vCPUs (AMD EPYC).", "Our DFT code, r²SCAN DFPT Γ-point phonons with their ground state (8 atoms, 54 k-points): 9.4 min on 4 vCPUs (AMD EPYC).", "pydefect, finite-size charge corrections, 15 runs: 2 to 3 s each on 4 vCPUs (AMD EPYC), summing to 34 s.", "Its runs, timed or not, include those on the perfect crystal, and any on an element, but not those behind its hull of competing phases."]}}